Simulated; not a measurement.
{"material": "amorphous SiO₂/largely crystalline HfO₂ with an oxide layer of 75% Zr and 25% Lu", "family": "dipole layers between amorphous silica and largely crystalline hafnia", "design": {"dopant": "Zr", "codopant": "Lu", "share": 25}, "added_cations_1e14_per_cm2": {"Lu": 1.81, "Zr": 5.44}, "method": "Learned potentials made this structure. NEP89 quenched the two films, and PET-MAD relaxed them, and then, with every mass set to 25 u, melted the middle of the stack at 5000 K, held it at 3200 K for 4.5 ps, cooled it to 1400 K in 9 ps and then to 100 K, and relaxed it. r²SCAN at 500 eV (PAW, Γ point, dipole correction) then relaxed it for up to 12 steps, towards 0.12 eV/Å. Atoms tagged 0 stayed where the potentials put them, and those tagged 2 moved as one body. The undoped stacks' and crystalline oxides' values were calculated beforehand in the DFT code, with the same PAW files. A threshold shift is the vacuum step of a blank, which is the same stack with a layer of HfO₂, less this stack's.", "check_against_measurements": "This method missed its check: for six elements, differences between mean shifts were 0.32 V off, where 0.25 was allowed and predicting no change gives 0.44. That supports a large change's direction, and not its size. The other quantities are unchecked. No measured shift was compared for Lu. No measured shift was compared for Zr.", "limits": "There is no silicon channel, gate metal or fixed charge, and the layer was put at the interface by hand. The potentials have no explicit long-range electrostatics. PET-MAD's energies favour large dipoles more than r²SCAN's do, so it probably exaggerates differences between layers. The slab's free faces can set its gap. The melt's height is fixed by an assumed volume for each oxide, which the added thickness mostly repeats.", "note": "This is one small glass. Its step scatters from glass to glass by 0.6 to 1.2 V, depending on the layer, so only the mean of many is a prediction. A state's shares are as the DFT code divides it among the atoms, and another division would give other shares.", "zero_of_the_shifts": "The blank only adds HfO₂ to HfO₂, which should shift nothing, yet its vacuum step lies 0.26 ± 0.05 V from that of the stack with no layer, for an unknown cause. So the zero of these shifts is unsure by about that much, and those from the blank were mostly more negative than the measured ones. This layer's mean shift is negative from the blank and positive from the stack with no layer, so the calculation doesn't show which way it moves a threshold.", "threshold_shift_of_all_cells_V": {"mean": -0.093, "standard_error": 0.061, "cells": 127, "mean_from_the_stack_with_no_layer": 0.165}, "r2SCAN": {"vacuum_step_hafnia_less_silica_eV": -1.968, "slab_gap_eV": 3.477, "highest_filled_state_shares": {"Si": 0.01, "O": 0.9, "Hf": 0.01, "Zr": 0.04, "Lu": 0.05}, "lowest_empty_state_shares": {"Si": 0.01, "O": 0.35, "Hf": 0.16, "Zr": 0.49, "Lu": 0.0}, "threshold_shift_V": -0.173, "largest_force_left_eV_per_angstrom": 0.117, "dopants": {"Lu": {"effective_coordination_number": 4.68, "oxygen_bond_angstrom": 2.179, "share_of_its_oxygens_on_Si": 0.45, "share_of_its_oxygens_on_Hf": 0.45}, "Zr": {"effective_coordination_number": 5.12, "oxygen_bond_angstrom": 2.069, "share_of_its_oxygens_on_Si": 0.41, "share_of_its_oxygens_on_Hf": 0.59}}, "Si_O_Si_bridges": 39, "oxygens_on_one_Si": 19, "O_O_bonds": 0}, "structure_from_the_learned_potentials": {"cell_angstrom": [10.5, 10.5, 29.0], "elements": "Si Si O O O Si O Si Si O O Si O O Si O O O O O O Si O O Si Si Si Si O O O Si O O O O Si O Si O O O O O Si O O O Si O O Si O Si O O Si O O O Si O Si O O O O O Si O Si O Hf O Hf O O O O O O O O O Hf Hf Hf Hf O O O O O O O Hf Hf Hf O O O O O Hf Hf O O O O Hf O Hf O O O Hf O Hf Hf O Hf O O Hf O O O O Hf Hf Hf O Hf O O O O O Hf O Hf O O O Zr O O Zr O O Lu Lu Zr O Zr Zr O O O O O O O O O O Zr", "tags": "11010011101110000100101101000010011000100000001101111100010111110011101111111111112121212122211211222122222122221212212212121221212111212111122211111111111111111111111", "positions_angstrom": [[1.755, 9.056, 14.306], [5.744, 7.535, 9.478], [6.332, 1.3, 5.158], [0.006, 6.286, 11.149], [5.314, 8.679, 8.366], [4.929, 1.329, 6.012], [2.329, 5.866, 12.319], [7.223, 3.486, 10.31], [0.683, 1.124, 12.698], [9.841, 3.925, 6.885], [5.765, 2.719, 10.082], [8.088, 1.154, 12.176], [9.589, 1.068, 12.84], [1.359, 10.039, 5.405], [8.41, 9.022, 7.352], [3.289, 8.158, 5.585], [5.456, 6.79, 6.381], [8.066, 2.546, 11.337], [3.045, 9.826, 7.598], [9.927, 9.384, 6.923], [4.48, 6.621, 10.002], [8.284, 3.799, 7.347], [1.039, 3.765, 11.326], [1.32, 10.273, 13.368], [10.483, 0.13, 6.05], [1.262, 2.599, 15.25], [7.74, 1.018, 5.932], [6.879, 6.454, 7.076], [4.402, 2.863, 6.092], [0.426, 1.409, 6.92], [3.053, 2.502, 9.974], [3.821, 6.833, 6.364], [3.861, 0.31, 5.322], [0.719, 7.834, 14.153], [7.153, 3.992, 13.771], [8.003, 7.577, 6.747], [0.567, 2.962, 7.311], [3.082, 6.84, 7.842], [1.452, 2.609, 10.264], [7.867, 2.301, 6.919], [8.279, 9.181, 8.944], [9.19, 0.723, 5.179], [6.716, 6.516, 8.695], [3.444, 5.372, 5.738], [4.472, 10.071, 8.371], [1.948, 3.514, 6.737], [7.1, 0.828, 13.439], [4.417, 0.26, 9.858], [2.856, 9.693, 5.967], [0.352, 6.911, 17.589], [10.217, 2.372, 15.595], [3.44, 5.807, 9.01], [6.516, 8.246, 10.692], [7.297, 1.337, 20.099], [8.104, 3.951, 8.939], [0.556, 2.949, 8.929], [3.469, 4.04, 6.687], [3.295, 8.652, 13.851], [7.447, 10.14, 6.714], [1.066, 1.264, 11.133], [1.281, 5.345, 11.175], [4.348, 1.642, 12.149], [6.849, 5.224, 12.774], [2.067, 9.315, 15.921], [3.98, 4.497, 8.192], [5.157, 0.792, 7.545], [2.107, 5.474, 9.791], [9.02, 8.44, 11.514], [4.44, 1.782, 10.543], [7.414, 4.981, 6.651], [7.949, 9.082, 10.542], [7.71, 6.503, 13.372], [9.069, 5.825, 17.884], [9.079, 6.215, 15.858], [7.507, 8.893, 19.174], [5.299, 3.237, 17.382], [6.16, 0.126, 19.755], [7.65, 7.329, 17.838], [5.922, 5.61, 15.863], [5.69, 8.494, 15.414], [1.914, 4.08, 15.478], [9.279, 8.2, 20.088], [2.396, 9.627, 23.833], [3.129, 6.402, 15.219], [2.393, 2.943, 22.308], [0.667, 7.541, 19.452], [5.893, 8.192, 22.313], [7.013, 10.338, 15.161], [4.144, 6.789, 21.827], [3.738, 9.363, 17.967], [9.395, 9.624, 23.838], [7.643, 9.311, 22.021], [2.393, 1.567, 23.78], [0.479, 1.463, 18.048], [2.668, 8.332, 20.206], [4.146, 0.278, 23.405], [2.066, 0.191, 17.61], [4.013, 10.068, 19.916], [2.394, 6.818, 23.783], [0.644, 9.311, 22.018], [0.647, 6.79, 21.826], [2.826, 4.04, 17.999], [0.644, 4.061, 22.015], [5.894, 2.944, 22.308], [7.645, 0.277, 23.406], [2.391, 4.376, 23.834], [7.642, 6.791, 21.827], [4.998, 5.046, 19.628], [4.143, 1.54, 21.824], [7.644, 5.527, 23.406], [0.646, 1.539, 21.822], [9.394, 2.943, 22.307], [5.627, 8.199, 20.02], [5.895, 4.372, 23.837], [0.68, 9.488, 18.574], [4.143, 5.527, 23.409], [7.645, 1.539, 21.823], [6.608, 3.71, 15.642], [0.645, 5.527, 23.406], [9.394, 6.814, 23.781], [0.159, 0.74, 19.906], [4.144, 4.061, 22.02], [10.496, 4.193, 17.592], [9.394, 8.193, 22.312], [9.99, 5.651, 19.675], [4.147, 9.314, 22.016], [9.394, 1.563, 23.776], [2.228, 0.394, 19.851], [2.395, 8.194, 22.311], [4.041, 6.699, 19.626], [0.645, 0.278, 23.404], [8.002, 4.195, 17.146], [4.233, 3.266, 19.326], [6.046, 2.547, 20.276], [5.893, 9.621, 23.842], [2.296, 1.512, 15.947], [9.395, 4.374, 23.835], [2.109, 5.945, 19.676], [5.922, 1.18, 17.579], [8.642, 0.21, 19.935], [0.965, 4.249, 19.376], [5.895, 1.561, 23.775], [7.645, 4.061, 22.018], [5.891, 6.812, 23.783], [7.373, 7.143, 15.522], [7.707, 0.102, 11.018], [9.904, 2.722, 20.006], [9.245, 2.565, 17.362], [4.608, 3.454, 14.931], [7.061, 4.864, 11.203], [0.691, 5.927, 15.446], [3.918, 1.646, 14.181], [9.702, 7.019, 12.824], [7.616, 1.921, 18.579], [3.932, 8.206, 16.268], [3.824, 4.7, 16.413], [5.323, 5.784, 12.907], [7.461, 1.775, 16.073], [4.09, 1.244, 18.526], [8.244, 8.834, 14.866], [1.509, 2.226, 13.637], [7.059, 9.947, 17.399], [4.019, 6.68, 17.565], [10.34, 5.398, 13.686], [5.124, 0.609, 15.704], [2.413, 3.069, 20.26], [3.699, 6.706, 13.29]]}, "structure_after_r2SCAN": {"cell_angstrom": [10.5, 10.5, 29.0], "elements": "Si Si O O O Si O Si Si O O Si O O Si O O O O O O Si O O Si Si Si Si O O O Si O O O O Si O Si O O O O O Si O O O Si O O Si O Si O O Si O O O Si O Si O O O O O Si O Si O Hf O Hf O O O O O O O O O Hf Hf Hf Hf O O O O O O O Hf Hf Hf O O O O O Hf Hf O O O O Hf O Hf O O O Hf O Hf Hf O Hf O O Hf O O O O Hf Hf Hf O Hf O O O O O Hf O Hf O O O Zr O O Zr O O Lu Lu Zr O Zr Zr O O O O O O O O O O Zr", "tags": "11010011101110000100101101000010011000100000001101111100010111110011101111111111112121212122211211222122222122221212212212121221212111212111122211111111111111111111111", "positions_angstrom": [[1.661, 9.037, 14.142], [5.737, 7.531, 9.471], [6.332, 1.3, 5.158], [-0.143, 6.171, 10.979], [5.314, 8.679, 8.366], [4.929, 1.329, 6.012], [2.199, 5.994, 12.179], [7.182, 3.496, 10.245], [0.628, 1.092, 12.546], [9.841, 3.925, 6.885], [5.753, 2.704, 9.979], [8.04, 1.186, 12.077], [9.543, 1.076, 12.711], [1.359, 10.039, 5.405], [8.41, 9.022, 7.352], [3.289, 8.158, 5.585], [5.456, 6.79, 6.381], [8.034, 2.589, 11.278], [3.045, 9.826, 7.598], [9.927, 9.384, 6.923], [4.453, 6.63, 10.009], [8.284, 3.799, 7.347], [1.109, 3.735, 11.303], [1.21, 10.224, 13.195], [10.483, 0.13, 6.05], [1.216, 2.609, 15.045], [7.74, 1.018, 5.932], [6.879, 6.454, 7.076], [4.402, 2.863, 6.092], [0.426, 1.409, 6.92], [3.062, 2.489, 9.869], [3.821, 6.833, 6.364], [3.861, 0.31, 5.322], [0.656, 7.794, 14.003], [7.136, 4.004, 13.609], [8.003, 7.577, 6.747], [0.567, 2.962, 7.311], [3.082, 6.84, 7.842], [1.479, 2.59, 10.213], [7.867, 2.301, 6.919], [8.279, 9.181, 8.944], [9.19, 0.723, 5.179], [6.716, 6.516, 8.695], [3.444, 5.372, 5.738], [4.472, 10.071, 8.371], [1.948, 3.514, 6.737], [7.036, 0.866, 13.314], [4.405, 0.236, 9.854], [2.856, 9.693, 5.967], [0.29, 6.952, 17.362], [10.17, 2.396, 15.384], [3.424, 5.801, 9.0], [6.505, 8.242, 10.692], [7.237, 1.361, 19.851], [8.104, 3.951, 8.939], [0.556, 2.949, 8.929], [3.469, 4.04, 6.687], [3.23, 8.708, 13.709], [7.447, 10.14, 6.714], [1.054, 1.218, 10.998], [1.198, 5.321, 11.068], [4.34, 1.681, 12.047], [6.77, 5.237, 12.647], [1.969, 9.316, 15.745], [3.98, 4.497, 8.192], [5.157, 0.792, 7.545], [2.054, 5.459, 9.706], [9.029, 8.5, 11.482], [4.441, 1.786, 10.452], [7.414, 4.981, 6.651], [7.924, 9.102, 10.523], [7.636, 6.522, 13.208], [8.986, 5.856, 17.677], [9.013, 6.226, 15.66], [7.438, 8.924, 18.945], [5.268, 3.253, 17.19], [6.091, 0.16, 19.515], [7.575, 7.354, 17.62], [5.884, 5.612, 15.678], [5.638, 8.499, 15.173], [1.906, 4.074, 15.23], [9.211, 8.219, 19.841], [2.317, 9.662, 23.565], [3.108, 6.429, 14.97], [2.315, 2.978, 22.04], [0.603, 7.574, 19.208], [5.814, 8.227, 22.045], [6.973, 10.333, 15.001], [4.065, 6.823, 21.559], [3.689, 9.404, 17.733], [9.317, 9.658, 23.57], [7.565, 9.345, 21.753], [2.314, 1.602, 23.512], [0.432, 1.507, 17.816], [2.594, 8.367, 19.945], [4.067, 0.312, 23.137], [1.987, 0.208, 17.385], [3.943, 10.107, 19.673], [2.316, 6.852, 23.515], [0.566, 9.345, 21.75], [0.568, 6.824, 21.558], [2.796, 4.109, 17.74], [0.565, 4.095, 21.747], [5.815, 2.979, 22.04], [7.566, 0.311, 23.138], [2.313, 4.41, 23.566], [7.564, 6.825, 21.559], [4.945, 5.094, 19.408], [4.064, 1.574, 21.556], [7.566, 5.562, 23.138], [0.568, 1.573, 21.554], [9.316, 2.978, 22.039], [5.554, 8.234, 19.777], [5.817, 4.406, 23.569], [0.574, 9.535, 18.348], [4.065, 5.562, 23.141], [7.567, 1.574, 21.555], [6.59, 3.711, 15.462], [0.566, 5.561, 23.138], [9.316, 6.849, 23.513], [0.094, 0.754, 19.656], [4.066, 4.096, 21.752], [10.462, 4.261, 17.304], [9.316, 8.228, 22.044], [9.951, 5.671, 19.434], [4.069, 9.348, 21.748], [9.316, 1.598, 23.508], [2.152, 0.418, 19.614], [2.317, 8.228, 22.043], [3.981, 6.736, 19.354], [0.566, 0.312, 23.136], [7.949, 4.213, 16.977], [4.174, 3.32, 19.071], [5.976, 2.572, 20.012], [5.815, 9.656, 23.574], [2.236, 1.526, 15.765], [9.316, 4.408, 23.567], [2.054, 5.986, 19.41], [5.848, 1.209, 17.381], [8.576, 0.227, 19.716], [0.934, 4.291, 19.087], [5.817, 1.596, 23.507], [7.566, 4.096, 21.75], [5.813, 6.847, 23.515], [7.313, 7.159, 15.335], [7.648, 0.13, 10.93], [9.84, 2.759, 19.723], [9.202, 2.597, 17.15], [4.607, 3.431, 14.762], [6.962, 4.89, 11.081], [0.642, 5.89, 15.297], [3.873, 1.635, 14.041], [9.651, 6.951, 12.67], [7.579, 1.937, 18.349], [3.877, 8.254, 16.026], [3.805, 4.741, 16.142], [5.23, 5.737, 12.813], [7.416, 1.793, 15.885], [4.018, 1.288, 18.32], [8.207, 8.848, 14.721], [1.481, 2.18, 13.461], [7.017, 9.968, 17.195], [3.978, 6.727, 17.312], [10.289, 5.336, 13.538], [5.06, 0.584, 15.55], [2.347, 3.111, 19.996], [3.659, 6.796, 13.039]]}, "run_times": ["melt and quench of 2 cells with the learned potential PET-MAD, 64 runs (167 atoms): 2,313 to 8,141 s each on 4 vCPUs (AMD EPYC, Intel Xeon).", "r²SCAN relaxation, 128 runs (167 atoms): 123 to 738 s each on 16 vCPUs (AMD EPYC, Intel Xeon).", "HSE06 single point, 4 runs (167 atoms): 659 to 696 s each on 16 vCPUs (AMD EPYC)."]}